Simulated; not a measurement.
{"formula": "TlCo2Br6", "space_group": "C2/c", "property": "orbital make-up of the electronic states", "method": {"name": "r²SCAN+U+rVV10 (U = 2.3 eV on Co), with Löwdin's projections of the states", "program": "our DFT code", "known_error": "In our tests on eleven compounds of Cr to Ni, VASP's U, which acts on other orbitals than our DFT code's, gave the d states 1 to 9 points more of the valence edge, in one made the lowest empty state another band's, and moved the d states' centre up by up to 0.4 eV and the anion's p down by up to 0.6 in the five where those were compared, while another choice of orbitals often changes a share by 10 to 60% of itself."}, "notes": ["Our DFT code projects the states on free atoms' orbitals, made orthogonal by Löwdin's method, and our own script averages over energy, so counts and shares are approximate.", "A shell's centre is the mean energy of the middle 80% of its filled states, over all its element's atoms, and its marks are the means around their 10% and 90% points. Its count includes its share of the bonds, so a formally empty shell has one too.", "Energies are from the valence-band top, and states are counted down to −12 eV, or −17 for Tl 6s, Tl 6p and Br 4p. A shell may have gaps between its marks, so its centre is a mean and needn't be a level. Weight in a distant band can pull a mark far out, and the centre too.", "The U lowers the filled states of the shell that it acts on and raises the empty ones, so these figures depend on its size.", "The shares of the highest filled and the lowest empty state are means over any states that are degenerate with them. Those within 0.3 eV can differ, since a flatter band nearby can outweigh that state.", "The rest of the states lies in shells that aren't named, such as most elements' outer s, or in no orbital, as between the atoms. Most metals' empty p shells aren't projected on, so their neighbours' counts and shares take in part of that weight.", "These states are calculated without spin–orbit coupling, which would split Br 4p and Tl 6p.", "The remaining notes are on the crystal's structure and ground state.", "In our tests on five chlorides and bromides, the gap in r²SCAN with a U was up to 1.5 eV too narrow.", "r²SCAN+U+rVV10 can choose the wrong magnetic order, or give one to a crystal that really has none."], "caution": "The crystal's structure or ground state is in some doubt; see the notes after the results.", "structure": {"cell": {"a": 13.479, "b": 12.1, "c": 6.932, "beta": 102.92}, "sites": [["Tl", "4e", 0, 0.1311, 0.25], ["Co", "8f", 0.1941, 0.4259, 0.2868], ["Br", "8f", 0.1355, 0.2653, 0.0914], ["Br", "8f", 0.1225, 0.0772, 0.653], ["Br", "8f", 0.1313, 0.4126, 0.5889]], "relaxed_in": "r²SCAN+U+rVV10 (U = 2.3 eV on Co)", "starting_structure": "a calculated one from the Alexandria database"}, "values": {"filled_shells": {"Tl 6s": {"electrons_per_atom": 1.6, "centre_eV": -4.66, "lower_mark_eV": -6.8, "upper_mark_eV": -0.1}, "Tl 6p": {"electrons_per_atom": 1.1, "centre_eV": null, "lower_mark_eV": null, "upper_mark_eV": -1.9}, "Co 3d": {"electrons_per_atom": 7.3, "centre_eV": -4.05, "lower_mark_eV": -5.6, "upper_mark_eV": -1.6}, "Br 4p": {"electrons_per_atom": 5.4, "centre_eV": -2.45, "lower_mark_eV": -4.5, "upper_mark_eV": -1.2}}, "shares_within_0.3_eV_of_the_valence_band_top_percent": {"Br 4p": 59, "Tl 6s": 32, "Co 3d": 6, "Tl 6p": 1, "the rest": 3}, "shares_within_0.3_eV_of_the_conduction_band_bottom_percent": {"Br 4p": 58, "Tl 6s": 35, "Co 3d": 4, "Tl 6p": 1, "the rest": 2}, "shares_of_the_highest_filled_state_percent": {"Br 4p": 60, "Tl 6s": 31, "Co 3d": 6, "Tl 6p": 1, "the rest": 2}, "shares_of_the_lowest_empty_state_percent": {"Br 4p": 57, "Tl 6s": 36, "Co 3d": 4, "Tl 6p": 1, "the rest": 3}}, "ground_state": {"method": "r²SCAN+U+rVV10", "program": "our DFT code", "energy_above_hull_meV_per_atom": 97, "magnetic_order": "antiferromagnetic"}, "notes_on_the_results": {"notes": ["Part of Tl 6p lies far down, among the s bands, which pull its lower mark down to −14.9 eV, and can pull its centre too, which comes out at −5.94 eV, so neither is given as a value.", "The remaining notes are on the crystal's structure and ground state.", "The crystal's relaxation moved far from the starting structure.", "The electrons with a U may settle in several states, and this is the lowest that a search found in this cell."]}, "run_times": {"this_property": ["Our DFT code, r²SCAN+U+rVV10 single point with density of states (18 atoms, 80 k-points, 392-point k-mesh for the density of states, spin-polarised): 7.0 min on 16 vCPUs (Intel Xeon)."]}}